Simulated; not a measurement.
{"formula": "Ba11Nb6S28", "space_group": "P1", "property": "band gap under pressure", "method": {"name": "r²SCAN+rVV10, from cells of slightly less and more volume with the shape and atoms relaxed, at 0 K", "program": "dft", "known_error": "In our tests of r²SCAN on nine mostly stiff crystals without moments, the gap's dE/d ln V was on average 1.0 eV from the measured one and its dE/dP 7 meV per GPa, though a soft crystal's error per GPa can be many times that."}, "caution": "The crystal's structure or ground state is in some doubt; see the notes after the results.", "values": {"gap_slope_with_pressure_meV_per_GPa": -40.5, "gap_slope_with_log_volume_eV": 1.76, "least_direct_gap_slope_with_log_volume_eV": 1.43, "hydrostatic_bulk_modulus_GPa": 43.5}, "structure": {"cell": {"a": 6.812, "b": 12.003, "c": 14.406, "alpha": 97.83, "beta": 100.73, "gamma": 90.82}, "sites": [["Ba", "1a", 0, 0, 0], ["Ba", "1a", 0.0969, 0.6539, 0.0177], ["Ba", "1a", 0.1412, 0.3847, 0.2222], ["Ba", "1a", 0.2425, 0.7427, 0.4054], ["Ba", "1a", 0.3408, 0.4448, 0.609], ["Ba", "1a", 0.418, 0.8092, 0.8014], ["Ba", "1a", 0.512, 0.2163, -0.0015], ["Ba", "1a", 0.6646, 0.8635, 0.2193], ["Ba", "1a", 0.7283, 0.2413, 0.4026], ["Ba", "1a", 0.8513, 0.9389, 0.6201], ["Ba", "1a", 0.9383, 0.3017, 0.7953], ["Nb", "1a", 0.1758, 0.047, 0.2643], ["Nb", "1a", 0.2649, 0.1038, 0.4984], ["Nb", "1a", 0.4151, 0.1164, 0.7305], ["Nb", "1a", 0.6663, 0.5441, 0.2847], ["Nb", "1a", 0.8167, 0.6101, 0.5193], ["Nb", "1a", 0.9018, 0.61, 0.7556], ["S", "1a", 0.1091, 0.6959, 0.6115], ["S", "1a", 0.0833, 0.1897, 0.6085], ["S", "1a", 0.1351, 0.8702, 0.1751], ["S", "1a", 0.1788, 0.3902, 0.0038], ["S", "1a", 0.1881, 0.0657, 0.8214], ["S", "1a", 0.2223, 0.5575, 0.8105], ["S", "1a", 0.2328, 0.2428, 0.3971], ["S", "1a", 0.3454, 0.9464, 0.6067], ["S", "1a", 0.345, 0.1362, 0.1724], ["S", "1a", 0.3941, 0.6281, 0.2104], ["S", "1a", 0.4528, 0.3074, 0.7922], ["S", "1a", 0.4641, 0.9961, 0.3825], ["S", "1a", 0.498, 0.4989, 0.4166], ["S", "1a", 0.5123, 0.9337, 0.0161], ["S", "1a", 0.5867, 0.1775, 0.5947], ["S", "1a", 0.6177, 0.687, 0.6362], ["S", "1a", 0.6391, 0.3682, 0.2031], ["S", "1a", 0.5671, 0.7596, 0.0046], ["S", "1a", 0.7369, 0.5426, 0.8579], ["S", "1a", 0.6951, 0.0545, 0.8178], ["S", "1a", 0.7344, 0.7481, 0.4193], ["S", "1a", 0.8348, 0.449, 0.6222], ["S", "1a", 0.8597, 0.1148, 0.2108], ["S", "1a", 0.9642, 0.2682, 0.0129], ["S", "1a", 0.9129, 0.6278, 0.2196], ["S", "1a", 0.9496, 0.8016, 0.831], ["S", "1a", 0.9826, 0.4918, 0.4129], ["S", "1a", 0.9939, 0.9854, 0.4049]], "relaxed_in": "r²SCAN+rVV10", "starting_structure": "a calculated one from the Materials Project"}, "ground_state": {"method": "r²SCAN+rVV10", "program": "dft", "energy_above_hull_meV_per_atom": 0, "band_gap_eV": 0.78, "magnetic_order": "none"}, "notes_on_the_results": {"notes": ["With 2% less and more volume (steps of 0.02 in ln V), and the shape and atoms relaxed, the pressure changes by +0.92 and −0.82 GPa, which is a bulk modulus of 43.5 GPa. Each 1% of volume changes a by 0.41%, b by 0.35% and c by 0.24%, and the angles too.", "The r²SCAN+rVV10 gap changes by −35 meV when squeezed and by +35 meV when stretched, so dE/d ln V is 1.76 eV and dE/dP is −40.5 meV per GPa.", "The least direct gap changes by −29 meV when squeezed and by +28 meV when stretched, so its dE/d ln V is 1.43 eV and its dE/dP is −32.8 meV per GPa.", "The remaining notes are on the crystal's structure and ground state.", "The crystal's relaxation moved far from the starting structure.", "At its size, the gap in r²SCAN+rVV10 is typically 20 to 40% too narrow, by our tests, and can be under half the real one."]}, "run_times": {"this_property": ["r²SCAN+rVV10 relaxation in a fixed cell, 11 runs (45 atoms, 48 k-points): from 2.3 min (5 steps) to 9.4 min (9 steps) on 16 vCPUs, summing to 51 min.", "r²SCAN+rVV10 single point with band energies, 3 runs (45 atoms, 24 k-points, bands at 33 k-points): 52 to 70 s each on 16 vCPUs (Intel Xeon), summing to 3.0 min.", "Together these used 14 vCPU-hours."]}}